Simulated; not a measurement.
{"formula": "La2Rh2H5", "space_group": "Imma", "property": "orbital make-up of the electronic states", "method": {"name": "r²SCAN, with Löwdin's projections of the states", "program": "our DFT code", "known_error": "In our tests on 61 crystals, our DFT code and VASP agreed within 0.05 eV on a centre and 1 point on a share nine times in ten, but another choice of orbitals often changes a share by 10 to 60% of itself, and typically moves a centre by 0.1 eV, or by 0.3 for an early metal's d and 0.7 for a metal's p."}, "notes": ["Our DFT code projects the states on free atoms' orbitals, made orthogonal by Löwdin's method, and our own script averages over energy, so counts and shares are approximate.", "A shell's centre is the mean energy of the middle 80% of its filled states, over all its element's atoms, and its marks are the means around their 10% and 90% points. Its count includes its share of the bonds, so a formally empty shell has one too.", "Energies are from the Fermi level, and states are counted down to −12 eV, or −17 for La 5d. A shell may have gaps between its marks, so its centre is a mean and needn't be a level. Weight in a distant band can pull a mark far out, and the centre too.", "Densities of states are of both spins, and are converged to about 5%, except beside narrow peaks and in dips. Those at the Fermi level are averaged over about 0.1 eV, so beside a steep edge they take in its tail.", "The rest of the states lies in shells that aren't named, such as most elements' outer s, or in no orbital, as between the atoms. Most metals' empty p shells aren't projected on, so their neighbours' counts and shares take in part of that weight.", "The d shell of La is wide enough to take in part of the neighbours' states, so its weight in the filled states and at the Fermi level can be too high.", "The f shell of La is empty in the free atom, so its count is mixed in from other states, and its weight in the filled states and at the Fermi level depends much on the projection."], "values": {"filled_shells": {"La 5d": {"electrons_per_atom": 1.9, "centre_eV": -3.58, "lower_mark_eV": -7.1, "upper_mark_eV": -0.4}, "La 4f": {"electrons_per_atom": 0.2, "centre_eV": -2.67, "lower_mark_eV": -6.4, "upper_mark_eV": -0.4}, "Rh 4d": {"electrons_per_atom": 8.4, "centre_eV": -2.68, "lower_mark_eV": -5.5, "upper_mark_eV": -1.2}, "H 1s": {"electrons_per_atom": 1.1, "centre_eV": -6.36, "lower_mark_eV": -7.6, "upper_mark_eV": -3.6}}, "states_at_the_fermi_level_per_eV_per_atom": 0.34, "mean_states_per_eV_per_atom_in_ranges_from_the_fermi_level": {"−1.5 to 0 eV": 0.3, "−0.3 to 0 eV": 0.31, "0 to 0.3 eV": 0.35, "0 to 1.5 eV": 0.56}, "shares_at_the_fermi_level_percent": {"La 5d": 46, "Rh 4d": 33, "H 1s": 8, "La 4f": 5, "the rest": 8}, "states_at_the_fermi_level_per_eV_per_atom_of_its_element": {"La 5d": 0.71, "La 4f": 0.074, "Rh 4d": 0.51, "H 1s": 0.046}}, "structure": {"cell": {"a": 5.355, "b": 15.054, "c": 5.312}, "sites": [["La", "8h", 0, 0.1285, 0.5027], ["Rh", "4a", 0, 0, 0], ["Rh", "4e", 0, 0.25, 0.9972], ["H", "4c", 0.25, 0.25, 0.25], ["H", "8g", 0.25, 0.501, 0.25], ["H", "8h", 0, 0.1272, 0.9951]], "relaxed_in": "r²SCAN", "starting_structure": "a calculated one from the Alexandria database"}, "ground_state": {"method": "r²SCAN", "program": "our DFT code", "energy_above_hull_meV_per_atom": 27, "magnetic_order": "none"}, "notes_on_the_results": {"notes": ["Within 1.5 eV of the Fermi level the density of states, per eV and atom and averaged over about 0.1 eV, is highest (1.29) at the upper end of that range. Within 1.5 eV of the Fermi level it is lowest (0.26) at −0.50 eV."]}, "run_times": {"this_property": ["Our DFT code, r²SCAN single point with density of states (18 atoms, 7×7×7 k-mesh, 13×13×13 k-mesh for the density of states): 46 s on 16 vCPUs (Intel Xeon)."]}}